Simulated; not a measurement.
{"formula": "LaRh2IrAl4", "space_group": "R-3m", "property": "electric field gradients and quadrupole couplings", "method": {"name": "r²SCAN", "program": "dft", "known_error": "These runs use's own PAW data, which differ from the ground state's."}, "notes": ["The gradients are for atoms at rest. Vzz is the tensor's principal value of largest size. A coupling is the size of eQVzz/h, for the isotope's tabulated quadrupole moment Q (Stone, IAEA, INDC(NDS)-0833, 2021). A site's number counts its element's sites in the structure's order.", "Spin–orbit coupling is left out, which can move the gradients at and beside Ir. In our tests it moved some heavy elements' by next to nothing, and Bi's in Bi₂Se₃ by over half.", "At La, Rh, Al1 and Al2, a coarser mesh of k-points may change the gradient by up to a quarter, or by 0.04 × 10²¹ V/m² where it is small."], "structure": {"cell": {"a": 4.197, "c": 27.541}, "sites": [["La", "3a", 0, 0, 0], ["Rh", "6c", 0, 0, 0.2302], ["Ir", "3b", 0, 0, 0.5], ["Al", "6c", 0, 0, 0.1341], ["Al", "6c", 0, 0, 0.4095]], "relaxed_in": "r²SCAN", "starting_structure": "a calculated one from the Alexandria database"}, "values": {"sites": {"La": {"Vzz_1e21_V_per_m2": 1.35, "asymmetry": 0.0, "isotope": "139La", "quadrupole_coupling_size_MHz": 6.73, "highest_NQR_line_MHz": 1.44}, "Rh": {"Vzz_1e21_V_per_m2": -2.3, "asymmetry": 0.0}, "Ir": {"Vzz_1e21_V_per_m2": -2.91, "asymmetry": 0.0, "Vzz_axis": "along c (towards a neighbouring Al)", "isotope": "191Ir", "quadrupole_coupling_size_MHz": 57.4, "highest_NQR_line_MHz": 28.7}, "Al1": {"Vzz_1e21_V_per_m2": 1.85, "asymmetry": 0.0, "isotope": "27Al", "quadrupole_coupling_size_MHz": 6.57, "highest_NQR_line_MHz": 1.97}, "Al2": {"Vzz_1e21_V_per_m2": -0.72, "asymmetry": 0.0, "isotope": "27Al", "quadrupole_coupling_size_MHz": 2.54, "highest_NQR_line_MHz": 0.763}}}, "ground_state": {"method": "r²SCAN", "program": "dft", "energy_above_hull_meV_per_atom": 98, "magnetic_order": "none"}, "notes_on_the_results": {"notes": ["By Löwdin's projections in the DFT code, Ir's d orbitals hold 8.23 electrons, and dxy + dx²−y² − (dxz + dyz)/2 − dz² is +0.02, with z along the axis of Vzz. These counts move charge from anions to cations, so they compare only between sites with like neighbours, and to about 0.03 electron. A positive imbalance makes Vzz more positive, but uneven p orbitals, which aren't counted, often outweigh it.", "The gradient at Ir is less sure than the known error says."]}, "run_times": {"this_property": ["r²SCAN single point with electric field gradients (8 atoms, 3,267 k-points): 3.0 min on 4 vCPUs (Intel Xeon).", "r²SCAN single point with electric field gradients on a coarser k-mesh as a check (8 atoms, 1,350 k-points): 16 s on 4 vCPUs (Intel Xeon).", "r²SCAN single point (8 atoms, 722 k-points): 16 s on 4 vCPUs (Intel Xeon).", "Together these used 14 vCPU-minutes."]}}